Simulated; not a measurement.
{"formula": "Ti2Fe3Si", "space_group": "P6_3/mmc", "property": "magnetic ground state among collinear orders", "method": {"name": "r²SCAN", "program": "dft", "known_error": "On metals of V to Ni other than oxides and halides in our tests, it told rightly whether a magnet has a net moment or is an antiferromagnet in 82 of 96, made strong magnets' net moments 14% too large on average, and gave moments to 13 of 22 that have no magnetic order. Its competing phases and elements may have used any of our builds. Put on one zero, their energies agreed within 0.13 meV per atom in nine of ten, but about one magnetic run in fifty ended in another state."}, "notes": ["The moments are spins alone, and a site's is that within a sphere whose radius is about 0.4 of its atom's shortest bond.", "The polarisation is averaged over about 0.1 eV.", "Moments that are too large can reverse the polarisation's sign, as they do in iron.", "In our tests r²SCAN made most magnetic metals' net moments too large, a few by over half. A weak moment can be several times too large, and even a large one may not be real."], "caution": "Some of these results are doubtful; see the notes after them.", "structure": {"cell": {"a": 4.785, "c": 7.809}, "sites": [["Ti", "4f", "1/3", "2/3", 0.0626], ["Fe", "6h", 0.8298, 0.6596, 0.25], ["Si", "2a", 0, 0, 0]], "relaxed_in": "r²SCAN", "starting_structure": "a calculated one from the Alexandria database"}, "values": {"magnetic_order": "ferrimagnetic", "kind_of_order_is_decided_in_this_method": true, "net_moment_μB_per_formula_unit": 4.04, "magnetisation_T": 0.61, "site_moments_μB": {"Ti": -0.83, "Fe": 2.14}, "spin_polarisation_at_fermi_level_percent": 34, "list_of_orders": [{"order": "the ground state's order (spins opposed in none of the Fe–Fe pairs at 2.34 Å, none at 2.44 Å and all of the Fe–Ti pairs at 2.80 Å)", "energy_meV_per_magnetic_atom": 0}, {"order": "spins opposed in none of the Fe–Fe pairs at 2.34 Å, none at 2.44 Å and 2/3 of the Fe–Ti pairs at 2.80 Å (0.3 μB on Ti)", "energy_meV_per_magnetic_atom": 66}, {"order": "parallel spins on Fe with Ti and the smaller Fe opposed (0.5 μB on Ti)", "energy_meV_per_magnetic_atom": 182}]}, "ground_state": {"method": "r²SCAN", "program": "dft", "energy_above_hull_meV_per_atom": 0}, "notes_on_the_results": {"notes": ["By their coarse meshes of k-points, the list's energies can be several meV off.", "This is the lowest state found from 72 collinear starts. The list's distances and energies, per Fe, are from rougher runs with fewer k-points, on the structure relaxed from parallel spins. Some spins of a parallel start turned over by themselves, so there is no relaxed parallel state to compare with. The list leaves out further states, from +187 up."]}}